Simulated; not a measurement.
{"series": "Ions by the loss of X from LaX2, in the gas", "what_changes": "the ligand X", "about": "These values are gathered from the members' own records, and the series may have further members that aren't given here. A pair of members is compared in the methods that have both. The methods disagree on it if two put it in opposite orders, each by more than any stated margin, and it's otherwise too close to tell if one is within that margin. Signs are counted likewise. A percentage is null where the mean size is within the margin. Agreement between methods doesn't show that they're right.", "quantities": [{"quantity": "the threshold at 0 K of dissociative attachment, with the electron on what is lost, in eV", "methods_and_checks": ["A threshold is the least energy that an electron has to bring for the parts at rest, with no barrier or resonance calculated, and a negative one means that the step gives out energy. Single points in PySCF, in a triple-zeta basis with diffuse functions (quadruple zeta for CCSD(T)), on ωB97X-D3(BJ) structures, with a shared spin–orbit shift and, unless the value is vertical, zero-point energy. A member may never have been made. Each ion has the lowest form that any start reached. Other isomers weren't searched for, and may lie lower. Thresholds of attachment aren't checked against measurements."], "members": [{"member": "e⁻ + LaCp2 → LaCp + Cp⁻ (X = Cp)", "note": "The methods disagree on the spin of LaCp: the triplet is lower in PBE0-D3(BJ) and r²SCAN-D4, by up to 0.06 eV. The relaxed LaCp is taken as the singlet in every method. In ωB97M-V, LaCp is a mixture of spins (⟨S²⟩ is 0.45, against 0.00 for a pure singlet), and no energy is corrected for that.", "ωB97M-V": 2.47, "PBE0-D3(BJ)": 2.45, "r²SCAN-D4": 2.38, "B2GP-PLYP-D3(BJ)": 2.59}, {"member": "e⁻ + La(iPrCp)2 → La(iPrCp) + iPrCp⁻ (X = iPrCp, isopropylcyclopentadienyl)", "note": "The methods disagree on the spin of La(iPrCp): the triplet is lower in PBE0-D3(BJ) and r²SCAN-D4, by up to 0.03 eV. The relaxed La(iPrCp) is taken as the singlet in every method. In ωB97M-V, La(iPrCp) is a mixture of spins (⟨S²⟩ is 0.43, against 0.00 for a pure singlet), and no energy is corrected for that.", "ωB97M-V": 2.57, "PBE0-D3(BJ)": 2.52, "r²SCAN-D4": 2.4, "B2GP-PLYP-D3(BJ)": 2.7}, {"member": "e⁻ + LaMe2 → LaMe + CH3⁻ (X = Me)", "ωB97M-V": 2.46, "PBE0-D3(BJ)": 2.62, "r²SCAN-D4": 2.54, "B2GP-PLYP-D3(BJ)": 2.55, "CCSD(T)": 2.34}, {"member": "e⁻ + La(CF3)2 → La(CF3) + CF3⁻ (X = CF3, trifluoromethyl)", "note": "La(CF3)2 has 2 further La–F contacts at a bonding distance (2.42, 2.43 Å). La(CF3) has 1 further La–F contact at a bonding distance (2.47 Å). In ωB97M-V, La(CF3) is a mixture of spins (⟨S²⟩ is 0.41, against 0.00 for a pure singlet), and no energy is corrected for that.", "ωB97M-V": 1.65, "PBE0-D3(BJ)": 1.64, "r²SCAN-D4": 1.72, "B2GP-PLYP-D3(BJ)": 1.69}, {"member": "e⁻ + LaF2 → LaF + F⁻ (X = F)", "note": "In ωB97M-V, LaF is a mixture of spins (⟨S²⟩ is 0.21, against 0.00 for a pure singlet), and no energy is corrected for that.", "ωB97M-V": 3.25, "PBE0-D3(BJ)": 3.31, "r²SCAN-D4": 3.33, "B2GP-PLYP-D3(BJ)": 3.24, "CCSD(T)": 3.22}, {"member": "e⁻ + LaCl2 → LaCl + Cl⁻ (X = Cl)", "note": "The methods disagree on the spin of LaCl: the triplet is lower in r²SCAN-D4, by up to 0.02 eV. The relaxed LaCl is taken as the singlet in every method. In ωB97M-V, LaCl is a mixture of spins (⟨S²⟩ is 0.33, against 0.00 for a pure singlet), and no energy is corrected for that.", "ωB97M-V": 1.6, "PBE0-D3(BJ)": 1.68, "r²SCAN-D4": 1.64, "B2GP-PLYP-D3(BJ)": 1.73, "CCSD(T)": 1.6}, {"member": "e⁻ + LaBr2 → LaBr + Br⁻ (X = Br)", "note": "The methods disagree on the spin of LaBr: the triplet is lower in r²SCAN-D4, by up to 0.03 eV. The relaxed LaBr is taken as the singlet in every method. In ωB97M-V, LaBr is a mixture of spins (⟨S²⟩ is 0.35, against 0.00 for a pure singlet), and no energy is corrected for that.", "ωB97M-V": 1.23, "PBE0-D3(BJ)": 1.31, "r²SCAN-D4": 1.27, "B2GP-PLYP-D3(BJ)": 1.43, "CCSD(T)": 1.22}, {"member": "e⁻ + LaI2 → LaI + I⁻ (X = I)", "note": "The methods disagree on the spin of LaI: the triplet is lower in PBE0-D3(BJ) and r²SCAN-D4, by up to 0.05 eV. The relaxed LaI is taken as the singlet in every method. In ωB97M-V, LaI is a mixture of spins (⟨S²⟩ is 0.37, against 0.00 for a pure singlet), and no energy is corrected for that.", "ωB97M-V": 0.75, "PBE0-D3(BJ)": 0.85, "r²SCAN-D4": 0.78, "B2GP-PLYP-D3(BJ)": 1.06, "CCSD(T)": 0.74}, {"member": "e⁻ + La(NH2)2 → La(NH2) + NH2⁻ (X = NH2, amido)", "ωB97M-V": 3.12, "PBE0-D3(BJ)": 3.28, "r²SCAN-D4": 3.19, "B2GP-PLYP-D3(BJ)": 3.17, "CCSD(T)": 3.01}, {"member": "e⁻ + La(OH)2 → La(OH) + OH⁻ (X = OH, hydroxo)", "ωB97M-V": 3.42, "PBE0-D3(BJ)": 3.54, "r²SCAN-D4": 3.5, "B2GP-PLYP-D3(BJ)": 3.43, "CCSD(T)": 3.3}, {"member": "e⁻ + La(OMe)2 → La(OMe) + OCH3⁻ (X = OMe, methoxo)", "ωB97M-V": 3.07, "PBE0-D3(BJ)": 3.16, "r²SCAN-D4": 3.12, "B2GP-PLYP-D3(BJ)": 3.15, "CCSD(T)": 3.02}, {"member": "e⁻ + La(SH)2 → La(SH) + SH⁻ (X = SH, sulfanyl)", "note": "In ωB97M-V, La(SH) is a mixture of spins (⟨S²⟩ is 0.26, against 0.00 for a pure singlet), and no energy is corrected for that.", "ωB97M-V": 1.45, "PBE0-D3(BJ)": 1.6, "r²SCAN-D4": 1.55, "B2GP-PLYP-D3(BJ)": 1.67, "CCSD(T)": 1.44}, {"member": "e⁻ + La(iPr-fmd)2 → La(iPr-fmd) + iPr-fmd⁻ (X = iPr-fmd, N,N'-diisopropylformamidinato)", "note": "The methods disagree on the spin of La(iPr-fmd): the triplet is lower in r²SCAN-D4, by up to 0.21 eV. The relaxed La(iPr-fmd) is taken as the singlet in every method.", "ωB97M-V": 2.7, "PBE0-D3(BJ)": 2.92, "r²SCAN-D4": 2.96, "B2GP-PLYP-D3(BJ)": 2.86}], "agreement": {"margin": 0.05, "all methods": {"on_each_member's_sign": {"agree": 13, "disagree": 0}, "on_each_pair's_order": {"agree": 71, "disagree": 1, "too_close_to_tell": 6}}, "PBE0-D3(BJ) against ωB97M-V": {"on_each_member's_sign": {"agree": 13, "disagree": 0}, "on_each_pair's_order": {"agree": 72, "disagree": 1, "too_close_to_tell": 5}, "mean_difference": 0.0877, "mean_absolute_difference_as_percent_of_the_mean_size": 4.4, "mean_absolute_difference_in_changes_between_members_as_percent_of_their_mean_size": 9.1}, "r²SCAN-D4 against ωB97M-V": {"on_each_member's_sign": {"agree": 13, "disagree": 0}, "on_each_pair's_order": {"agree": 73, "disagree": 1, "too_close_to_tell": 4}, "mean_difference": 0.0492, "mean_absolute_difference_as_percent_of_the_mean_size": 3.9, "mean_absolute_difference_in_changes_between_members_as_percent_of_their_mean_size": 10.0}, "B2GP-PLYP-D3(BJ) against ωB97M-V": {"on_each_member's_sign": {"agree": 13, "disagree": 0}, "on_each_pair's_order": {"agree": 74, "disagree": 0, "too_close_to_tell": 4}, "mean_difference": 0.118, "mean_absolute_difference_as_percent_of_the_mean_size": 5.2, "mean_absolute_difference_in_changes_between_members_as_percent_of_their_mean_size": 10.4}, "CCSD(T) against ωB97M-V": {"on_each_member's_sign": {"agree": 9, "disagree": 0}, "on_each_pair's_order": {"agree": 35, "disagree": 0, "too_close_to_tell": 1}, "mean_difference": -0.0511, "mean_absolute_difference_as_percent_of_the_mean_size": 2.3, "mean_absolute_difference_in_changes_between_members_as_percent_of_their_mean_size": 4.9}}}, {"quantity": "the threshold at 0 K of dissociative ionisation, in eV", "methods_and_checks": ["A threshold is the least energy that an electron has to bring for the parts at rest, with no barrier or resonance calculated, and a negative one means that the step gives out energy. Single points in PySCF, in a triple-zeta basis with diffuse functions (quadruple zeta for CCSD(T)), on ωB97X-D3(BJ) structures, with a shared spin–orbit shift and, unless the value is vertical, zero-point energy. A member may never have been made. Each ion has the lowest form that any start reached. Other isomers weren't searched for, and may lie lower. The check that follows covers only the members that are marked as within it. On 16 measured thresholds of dissociative ionisation (of halomethanes, three hydrides and three carbonyls), ωB97M-V is off by a mean of 0.25 eV (2.1%), which passes the limit of 3% that was set beforehand, as do its trends."], "members": [{"member": "e⁻ + LaCp2 → LaCp⁺ + Cp + 2 e⁻ (X = Cp)", "ωB97M-V": 9.01, "PBE0-D3(BJ)": 8.96, "r²SCAN-D4": 8.94, "B2GP-PLYP-D3(BJ)": 9.26}, {"member": "e⁻ + La(iPrCp)2 → La(iPrCp)⁺ (rearranged) + iPrCp + 2 e⁻ (X = iPrCp, isopropylcyclopentadienyl)", "note": "La(iPrCp)⁺ has 1 new La–C contact at a bonding distance (2.94 Å) and 2 new La–H contacts at a bonding distance (2.63, 2.67 Å). So this value isn't comparable with an intact ion's.", "ωB97M-V": 8.83, "PBE0-D3(BJ)": 8.72, "r²SCAN-D4": 8.62, "B2GP-PLYP-D3(BJ)": 9.02}, {"member": "e⁻ + LaMe2 → LaMe⁺ + CH3 + 2 e⁻ (X = Me)", "ωB97M-V": 7.86, "PBE0-D3(BJ)": 7.91, "r²SCAN-D4": 7.81, "B2GP-PLYP-D3(BJ)": 7.95, "CCSD(T)": 7.95}, {"member": "e⁻ + La(CF3)2 → La(CF3)⁺ (rearranged) + CF3 + 2 e⁻ (X = CF3, trifluoromethyl)", "note": "La(CF3)2 has 2 further La–F contacts at a bonding distance (2.42, 2.43 Å). La(CF3)⁺ has 2 stretched or broken C–F bonds (2.74, 3.86 Å) and 1 new La–F contact at a bonding distance (2.08 Å). So this value isn't comparable with an intact ion's.", "ωB97M-V": 6.92, "PBE0-D3(BJ)": 6.82, "r²SCAN-D4": 6.82, "B2GP-PLYP-D3(BJ)": 6.77}, {"member": "e⁻ + LaF2 → LaF⁺ + F + 2 e⁻ (X = F)", "ωB97M-V": 12.09, "PBE0-D3(BJ)": 12.08, "r²SCAN-D4": 12.19, "B2GP-PLYP-D3(BJ)": 12.2, "CCSD(T)": 12.2}, {"member": "e⁻ + LaCl2 → LaCl⁺ + Cl + 2 e⁻ (X = Cl)", "ωB97M-V": 10.8, "PBE0-D3(BJ)": 10.86, "r²SCAN-D4": 10.93, "B2GP-PLYP-D3(BJ)": 10.94, "CCSD(T)": 10.86}, {"member": "e⁻ + LaBr2 → LaBr⁺ + Br + 2 e⁻ (X = Br)", "ωB97M-V": 10.08, "PBE0-D3(BJ)": 10.23, "r²SCAN-D4": 10.31, "B2GP-PLYP-D3(BJ)": 10.35, "CCSD(T)": 10.22}, {"member": "e⁻ + La(NH2)2 → La(NH2)⁺ + NH2 + 2 e⁻ (X = NH2, amido)", "ωB97M-V": 9.07, "PBE0-D3(BJ)": 9.04, "r²SCAN-D4": 8.91, "B2GP-PLYP-D3(BJ)": 9.17, "CCSD(T)": 9.19}, {"member": "e⁻ + La(OH)2 → La(OH)⁺ + OH + 2 e⁻ (X = OH, hydroxo)", "ωB97M-V": 10.46, "PBE0-D3(BJ)": 10.44, "r²SCAN-D4": 10.45, "B2GP-PLYP-D3(BJ)": 10.62, "CCSD(T)": 10.62}, {"member": "e⁻ + La(OMe)2 → La(OMe)⁺ + OCH3 + 2 e⁻ (X = OMe, methoxo)", "ωB97M-V": 9.81, "PBE0-D3(BJ)": 9.77, "r²SCAN-D4": 9.74, "B2GP-PLYP-D3(BJ)": 10.03, "CCSD(T)": 10.03}, {"member": "e⁻ + La(SH)2 → La(SH)⁺ + SH + 2 e⁻ (X = SH, sulfanyl)", "ωB97M-V": 9.33, "PBE0-D3(BJ)": 9.42, "r²SCAN-D4": 9.39, "B2GP-PLYP-D3(BJ)": 9.52, "CCSD(T)": 9.43}, {"member": "e⁻ + La(iPr-fmd)2 → La(iPr-fmd)⁺ (rearranged) + iPr-fmd + 2 e⁻ (X = iPr-fmd, N,N'-diisopropylformamidinato)", "note": "La(iPr-fmd)⁺ has 2 new La–C contacts at a bonding distance (3.24 Å). So this value isn't comparable with an intact ion's.", "ωB97M-V": 9.27, "PBE0-D3(BJ)": 9.15, "r²SCAN-D4": 8.98, "B2GP-PLYP-D3(BJ)": 9.45}], "agreement": {"margin": 0.05, "all methods": {"on_each_member's_sign": {"agree": 12, "disagree": 0}, "on_each_pair's_order": {"agree": 64, "disagree": 1, "too_close_to_tell": 1}}, "PBE0-D3(BJ) against ωB97M-V": {"on_each_member's_sign": {"agree": 12, "disagree": 0}, "on_each_pair's_order": {"agree": 66, "disagree": 0}, "mean_difference": -0.0108, "mean_absolute_difference_as_percent_of_the_mean_size": 0.7, "mean_absolute_difference_in_changes_between_members_as_percent_of_their_mean_size": 6.3}, "r²SCAN-D4 against ωB97M-V": {"on_each_member's_sign": {"agree": 12, "disagree": 0}, "on_each_pair's_order": {"agree": 64, "disagree": 0, "too_close_to_tell": 2}, "mean_difference": -0.0367, "mean_absolute_difference_as_percent_of_the_mean_size": 1.3, "mean_absolute_difference_in_changes_between_members_as_percent_of_their_mean_size": 11.3}, "B2GP-PLYP-D3(BJ) against ωB97M-V": {"on_each_member's_sign": {"agree": 12, "disagree": 0}, "on_each_pair's_order": {"agree": 65, "disagree": 1}, "mean_difference": 0.146, "mean_absolute_difference_as_percent_of_the_mean_size": 1.8, "mean_absolute_difference_in_changes_between_members_as_percent_of_their_mean_size": 7.3}, "CCSD(T) against ωB97M-V": {"on_each_member's_sign": {"agree": 8, "disagree": 0}, "on_each_pair's_order": {"agree": 28, "disagree": 0}, "mean_difference": 0.125, "mean_absolute_difference_as_percent_of_the_mean_size": 1.3, "mean_absolute_difference_in_changes_between_members_as_percent_of_their_mean_size": 3.8}}}, {"quantity": "the threshold at 0 K of dissociative attachment, with the electron on what remains, in eV", "methods_and_checks": ["A threshold is the least energy that an electron has to bring for the parts at rest, with no barrier or resonance calculated, and a negative one means that the step gives out energy. Single points in PySCF, in a triple-zeta basis with diffuse functions (quadruple zeta for CCSD(T)), on ωB97X-D3(BJ) structures, with a shared spin–orbit shift and, unless the value is vertical, zero-point energy. A member may never have been made. Each ion has the lowest form that any start reached. Other isomers weren't searched for, and may lie lower. Thresholds of attachment aren't checked against measurements."], "members": [{"member": "e⁻ + LaCp2 → LaCp⁻ + Cp (X = Cp)", "note": "In the reference determinant of B2GP-PLYP-D3(BJ), LaCp⁻ is a mixture of spins (⟨S²⟩ is 1.13, against 0.75 for a pure doublet), which makes B2GP-PLYP-D3(BJ) less sure.", "ωB97M-V": 3.69, "PBE0-D3(BJ)": 3.57, "r²SCAN-D4": 3.44, "B2GP-PLYP-D3(BJ)": 3.89}, {"member": "e⁻ + La(iPrCp)2 → La(iPrCp)⁻ + iPrCp (X = iPrCp, isopropylcyclopentadienyl)", "note": "In the reference determinant of B2GP-PLYP-D3(BJ), La(iPrCp)⁻ is a mixture of spins (⟨S²⟩ is 1.13, against 0.75 for a pure doublet), which makes B2GP-PLYP-D3(BJ) less sure.", "ωB97M-V": 3.72, "PBE0-D3(BJ)": 3.57, "r²SCAN-D4": 3.4, "B2GP-PLYP-D3(BJ)": 3.93}, {"member": "e⁻ + LaMe2 → LaMe⁻ + CH3 (X = Me)", "note": "In the reference determinant of B2GP-PLYP-D3(BJ), LaMe⁻ is a mixture of spins (⟨S²⟩ is 0.97, against 0.75 for a pure doublet), which makes B2GP-PLYP-D3(BJ) less sure.", "ωB97M-V": 1.98, "PBE0-D3(BJ)": 1.92, "r²SCAN-D4": 1.78, "B2GP-PLYP-D3(BJ)": 1.97, "CCSD(T)": 1.74}, {"member": "e⁻ + La(CF3)2 → La(CF3)⁻ (rearranged) + CF3 (X = CF3, trifluoromethyl)", "note": "La(CF3)2 has 2 further La–F contacts at a bonding distance (2.42, 2.43 Å). La(CF3)⁻ has 1 stretched or broken C–F bond (4.03 Å). So this value isn't comparable with an intact ion's. ωB97M-V lies 0.32 eV outside the other functionals' range for this value, so the main value is unsure. In smaller compounds of transition metals where it did so, CCSD(T) usually lay towards the others.", "ωB97M-V": 1.06, "PBE0-D3(BJ)": 0.41, "r²SCAN-D4": 0.49, "B2GP-PLYP-D3(BJ)": 0.73}, {"member": "e⁻ + LaF2 → LaF⁻ + F (X = F)", "note": "In the reference determinant of B2GP-PLYP-D3(BJ), LaF⁻ is a mixture of spins (⟨S²⟩ is 0.90, against 0.75 for a pure doublet), which makes B2GP-PLYP-D3(BJ) less sure.", "ωB97M-V": 5.95, "PBE0-D3(BJ)": 5.79, "r²SCAN-D4": 5.92, "B2GP-PLYP-D3(BJ)": 5.92, "CCSD(T)": 5.75}, {"member": "e⁻ + LaCl2 → LaCl⁻ + Cl (X = Cl)", "note": "In the reference determinant of B2GP-PLYP-D3(BJ), LaCl⁻ is a mixture of spins (⟨S²⟩ is 1.04, against 0.75 for a pure doublet), which makes B2GP-PLYP-D3(BJ) less sure.", "ωB97M-V": 4.29, "PBE0-D3(BJ)": 4.25, "r²SCAN-D4": 4.31, "B2GP-PLYP-D3(BJ)": 4.35, "CCSD(T)": 4.04}, {"member": "e⁻ + LaBr2 → LaBr⁻ + Br (X = Br)", "note": "In the reference determinant of B2GP-PLYP-D3(BJ), LaBr⁻ is a mixture of spins (⟨S²⟩ is 1.09, against 0.75 for a pure doublet), which makes B2GP-PLYP-D3(BJ) less sure.", "ωB97M-V": 3.52, "PBE0-D3(BJ)": 3.6, "r²SCAN-D4": 3.66, "B2GP-PLYP-D3(BJ)": 3.74, "CCSD(T)": 3.35}, {"member": "e⁻ + La(NH2)2 → La(NH2)⁻ + NH2 (X = NH2, amido)", "note": "In the reference determinant of B2GP-PLYP-D3(BJ), La(NH2)⁻ is a mixture of spins (⟨S²⟩ is 0.92, against 0.75 for a pure doublet), which makes B2GP-PLYP-D3(BJ) less sure.", "ωB97M-V": 3.43, "PBE0-D3(BJ)": 3.32, "r²SCAN-D4": 3.2, "B2GP-PLYP-D3(BJ)": 3.45, "CCSD(T)": 3.24}, {"member": "e⁻ + La(OH)2 → La(OH)⁻ + OH (X = OH, hydroxo)", "note": "In the reference determinant of B2GP-PLYP-D3(BJ), La(OH)⁻ is a mixture of spins (⟨S²⟩ is 0.93, against 0.75 for a pure doublet), which makes B2GP-PLYP-D3(BJ) less sure.", "ωB97M-V": 4.79, "PBE0-D3(BJ)": 4.63, "r²SCAN-D4": 4.63, "B2GP-PLYP-D3(BJ)": 4.82, "CCSD(T)": 4.62}, {"member": "e⁻ + La(OMe)2 → La(OMe)⁻ + OCH3 (X = OMe, methoxo)", "note": "In the reference determinant of B2GP-PLYP-D3(BJ), La(OMe)⁻ is a mixture of spins (⟨S²⟩ is 0.94, against 0.75 for a pure doublet), which makes B2GP-PLYP-D3(BJ) less sure.", "ωB97M-V": 4.21, "PBE0-D3(BJ)": 4.05, "r²SCAN-D4": 4.0, "B2GP-PLYP-D3(BJ)": 4.34, "CCSD(T)": 4.14}, {"member": "e⁻ + La(SH)2 → La(SH)⁻ + SH (X = SH, sulfanyl)", "note": "In the reference determinant of B2GP-PLYP-D3(BJ), La(SH)⁻ is a mixture of spins (⟨S²⟩ is 1.12, against 0.75 for a pure doublet), which makes B2GP-PLYP-D3(BJ) less sure.", "ωB97M-V": 2.92, "PBE0-D3(BJ)": 2.94, "r²SCAN-D4": 2.93, "B2GP-PLYP-D3(BJ)": 3.08, "CCSD(T)": 2.72}, {"member": "e⁻ + La(iPr-fmd)2 → La(iPr-fmd)⁻ + iPr-fmd (X = iPr-fmd, N,N'-diisopropylformamidinato)", "note": "In the reference determinant of B2GP-PLYP-D3(BJ), La(iPr-fmd)⁻ is a mixture of spins (⟨S²⟩ is 1.31, against 0.75 for a pure doublet), which makes B2GP-PLYP-D3(BJ) less sure.", "ωB97M-V": 4.48, "PBE0-D3(BJ)": 4.32, "r²SCAN-D4": 4.12, "B2GP-PLYP-D3(BJ)": 4.79}], "agreement": {"margin": 0.05, "all methods": {"on_each_member's_sign": {"agree": 12, "disagree": 0}, "on_each_pair's_order": {"agree": 60, "disagree": 4, "too_close_to_tell": 2}}, "PBE0-D3(BJ) against ωB97M-V": {"on_each_member's_sign": {"agree": 12, "disagree": 0}, "on_each_pair's_order": {"agree": 63, "disagree": 0, "too_close_to_tell": 3}, "mean_difference": -0.139, "mean_absolute_difference_as_percent_of_the_mean_size": 4.2, "mean_absolute_difference_in_changes_between_members_as_percent_of_their_mean_size": 11.6}, "r²SCAN-D4 against ωB97M-V": {"on_each_member's_sign": {"agree": 12, "disagree": 0}, "on_each_pair's_order": {"agree": 62, "disagree": 3, "too_close_to_tell": 1}, "mean_difference": -0.18, "mean_absolute_difference_as_percent_of_the_mean_size": 5.7, "mean_absolute_difference_in_changes_between_members_as_percent_of_their_mean_size": 15.4}, "B2GP-PLYP-D3(BJ) against ωB97M-V": {"on_each_member's_sign": {"agree": 12, "disagree": 0}, "on_each_pair's_order": {"agree": 63, "disagree": 0, "too_close_to_tell": 3}, "mean_difference": 0.0808, "mean_absolute_difference_as_percent_of_the_mean_size": 3.9, "mean_absolute_difference_in_changes_between_members_as_percent_of_their_mean_size": 12.6}, "CCSD(T) against ωB97M-V": {"on_each_member's_sign": {"agree": 8, "disagree": 0}, "on_each_pair's_order": {"agree": 27, "disagree": 1}, "mean_difference": -0.186, "mean_absolute_difference_as_percent_of_the_mean_size": 4.8, "mean_absolute_difference_in_changes_between_members_as_percent_of_their_mean_size": 4.2}}}]}